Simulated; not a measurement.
{"formula": "YNi4Ge2", "space_group": "P4_2/mnm", "property": "electric field gradients and quadrupole couplings", "method": {"name": "r²SCAN", "program": "our DFT code", "known_error": "In our tests on 74 crystals, 83 quadrupole couplings of various elements lay typically 10% from the measured ones, and within 25% four times in five, though small ones can be far off."}, "notes": ["The gradients are for atoms at rest. Vzz is the tensor's principal value of largest size. A coupling is the size of eQVzz/h, for the isotope's tabulated quadrupole moment Q (Stone, IAEA, INDC(NDS)-0833, 2021).", "The gradient at Ni is less sure than the known error says. In our repeats of gradients over 0.3 × 10²¹ V/m² that passed our other checks, our DFT code's and VASP's sizes differed by over a quarter at 17 of 48 sites of Ni and 12 of 44 of Ir, against 4% of all others."], "caution": "Some of these results are doubtful; see the notes after them.", "values": {"sites": {"Y": {"Vzz_1e21_V_per_m2": -2.01, "asymmetry": 0.05}, "Ni": {"Vzz_1e21_V_per_m2": -0.84, "asymmetry": 0.4, "isotope": "61Ni", "quadrupole_coupling_size_MHz": 3.31, "highest_NQR_line_MHz": 1.7}, "Ge": {"Vzz_1e21_V_per_m2": -2.17, "asymmetry": 0.12, "Vzz_axis": "along c", "isotope": "73Ge", "quadrupole_coupling_size_MHz": 10.3, "highest_NQR_line_MHz": 1.72}}}, "structure": {"cell": {"a": 7.246, "c": 3.713}, "sites": [["Y", "2a", 0, 0, 0], ["Ni", "8i", 0.1549, 0.5852, 0], ["Ge", "4f", 0.2794, 0.2794, 0]], "relaxed_in": "r²SCAN", "starting_structure": "a calculated one from the Alexandria database"}, "ground_state": {"method": "r²SCAN", "program": "our DFT code", "energy_above_hull_meV_per_atom": 28, "magnetic_order": "none"}, "notes_on_the_results": {"notes": ["By Löwdin's projections, Ge's p orbital along the axis of Vzz holds 1.10 electrons, and the two across it 1.10 each on average. These counts move charge from anions to cations, so they compare only between sites with like neighbours, and to about 0.03 electron. In our tests an imbalance of under 0.2 electron followed the gradient poorly.", "At Y and Ni, a coarser mesh of k-points may change the gradient by up to a quarter, or by 0.04 × 10²¹ V/m² where it is small."]}, "run_times": {"this_property": ["Our DFT code, r²SCAN single point with electric field gradients (14 atoms, 980 k-points): 23 s on 16 vCPUs (Intel Xeon).", "Our DFT code, r²SCAN single point with electric field gradients (14 atoms, 448 k-points): 48 s on 4 vCPUs (Intel Xeon).", "Our DFT code, r²SCAN single point (14 atoms, 448 k-points): 82 s on 4 vCPUs (Intel Xeon).", "Together these used 15 vCPU-minutes."]}}